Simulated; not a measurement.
{"formula": "Fr2KAs", "space_group": "P6_3/mmc", "property": "spin–orbit splittings at the band edges", "method": {"name": "r²SCAN with spin–orbit coupling", "program": "dft", "known_error": "In our tests on 11 semiconductors with no atom heavier than tellurium, r²SCAN's split-off energies were typically 5% under the measured ones (in Carrier and Wei, arXiv:cond-mat/0403409), while its gaps are usually too narrow, and its spin splittings have had only one test against measurement (Sakano et al., arXiv:1205.3005)."}, "notes": ["The bands, and so the gap, were made self-consistent with spin–orbit coupling, with no atom moved.", "The crystal has an inversion, which with time reversal keeps every level twofold, so no band's spins are split.", "The remaining notes are on the crystal's structure and ground state.", "Rough estimates, from structures that learned potentials relaxed, put some other structures of this formula higher, and DFT didn't calculate them.", "Nearly all the compounds of Fr from which the hull is built are copies of like elements' compounds, so a missing competing phase is likelier than usual."], "caution": "The crystal's structure or ground state is in some doubt; see the notes after the results.", "structure": {"cell": {"a": 5.903, "c": 12.011}, "sites": [["Fr", "4f", "1/3", "2/3", 0.5868], ["K", "2b", 0, 0, 0.25], ["As", "2c", "1/3", "2/3", 0.25]], "relaxed_in": "r²SCAN+rVV10", "starting_structure": "a guess, made by putting other elements into another crystal's structure, with its cell estimated from like compounds, by learned potentials and a fit to DFT's volumes"}, "values": {"r²SCAN_gap_without_the_coupling_eV": 0.12, "r²SCAN_gap_with_the_coupling_eV": 0.13, "valence_top_at": "M", "conduction_bottom_at": "Γ", "valence_spin_splitting_meV": 0, "valence_spin_splitting_coefficient_α_eV_Å": 0, "conduction_spin_splitting_meV": 0, "conduction_spin_splitting_coefficient_α_eV_Å": 0}, "ground_state": {"method": "r²SCAN+rVV10", "program": "dft", "energy_above_hull_meV_per_atom": 0, "magnetic_order": "none"}, "notes_on_the_results": {"notes": ["Without the coupling, neither edge is a threefold level that lies clear of the other bands, so no split-off energy is given.", "The remaining notes are on the crystal's structure and ground state.", "In r²SCAN+rVV10, a gap as narrow as this crystal's is often half the real one, or less."]}, "run_times": {"this_property": ["r²SCAN single point, 2 runs (8 atoms): 17 s (147 k-points) and 19 s (32 k-points) on 4 vCPUs (Intel Xeon).", "r²SCAN single point with band energies, 3 runs (8 atoms, 81 k-points): from 21 s (bands at 10 k-points) to 36 s (bands at 57 k-points) on 4 vCPUs (Intel Xeon), summing to 80 s.", "r²SCAN+SOC single point with band energies (8 atoms, 75 k-points, with a search for the band edges over many further k-points): 3.3 min on 16 vCPUs (Intel Xeon).", "Together these used 60 vCPU-minutes."]}}